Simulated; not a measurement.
{"material": "Ge/GaAs₀.₂₅P₀.₆₂₅Sb₀.₁₂₅ on GaAs(110)", "family": "junctions between semiconductors of different families", "design": {"substrate": "GaAs", "face": "110", "first": "Ge", "second": "GaAs0.25P0.625Sb0.125"}, "junction": "Ge/GaAs₀.₂₅P₀.₆₂₅Sb₀.₁₂₅ on GaAs(110)", "substrate": "GaAs", "face": "110", "method": "VASP. Each layer is strained to the substrate's lattice and relaxed in r²SCAN+rVV10. Its band edges are HSE06's, plus the shift that spin–orbit coupling gives the valence edge in r²SCAN. A superlattice of the two, relaxed in r²SCAN, lines them up. An alloy's conduction edge is the centre of its lowest unfolded valley. Its valence edge comes from the centre of its cell's three top levels, split again by the standard three-band formula, with its parents' calculated splitting under this strain and the cell's own strength of spin–orbit coupling.", "check_against_measurements": {"summary": "Against 14 measured junctions between families, the barrier for holes missed by 0.38 eV on average and by up to 0.75. Ten have germanium or its tin alloy as one side, six of them from one laboratory, and all ten steps came out too large in size. Only two join a III–V to a II–VI, and both came out about 0.2 eV too small. The other two, with silicon and copper chloride, came out 0.6 eV too small, and silicon-rich layers were left out of these rules after that was seen. Ten were measured on (001), where the offset depends on the interface's make-up, and all were calculated on (110). Barriers for electrons missed by 0.34 on average, their changes were no better than predicting none, and the gaps weren't scored.", "properties": {"barrier for holes": {"bar": "missed, with values 0.38 eV off on average against a bar of 0.34, though its error in a change is 0.17 where predicting no change has 0.49", "least_change_taken_as_resolved": "0.65 eV"}}, "failed": {"barrier for electrons": "an error in a change of 0.34 eV, against a bar of 0.17 and 0.33 for predicting no change"}}, "limits": "The atoms are at rest and the interfaces abrupt. Each layer is taken as coherent and uniform, whether or not it could be grown so. This method's gaps are mostly too small, by up to about 0.3 eV in cubic III–V compounds, 0.5 in cubic II–VI ones and 0.9 in ZnO, so it can close a narrow gap that is really open. Real interfaces between families mix and dope each other, which is left out. Against the centre of the top levels in cells of 256 atoms, in r²SCAN without spin–orbit coupling, an alloy's valence edge was mostly within 0.04 eV, but up to 0.12 too low in alloys of very unlike anions, whose highest, partly localised level lay up to 0.18 above it. The small cell also mixes the valleys, so the conduction edge can lie 0.3 eV above the cell's lowest level, and is then uncertain by about 0.1.", "definition": "A barrier is the step in energy that a carrier meets in passing from the first layer into the second, as the mean of the superlattice's two interfaces. For electrons it is the second layer's conduction edge less the first's, and for holes the first layer's valence edge less the second's.", "barriers_eV": {"HSE06": {"electrons": 0.249, "holes": 0.565}, "HSE06 with spin–orbit coupling": {"electrons": 0.249, "holes": 0.594}}, "alignment_as_calculated": "of type I, with both carriers in the first layer, though its smaller barrier is near enough to zero for the method's error to change the type", "first_layer": {"material": "Ge", "cell": "four atoms", "unstrained_a_by_Vegards_law_A": 5.65, "mean_strain_in_plane_percent": 0.02, "strain_along_growth_axis_percent": 0.04, "mean_tensile_stress_in_plane_GPa": -0.0, "mean_bond_lengths_A": {"Ge–Ge": 2.447}, "band_gap_eV": {"HSE06": 0.806, "HSE06 with spin–orbit coupling": 0.711}, "HSE06_valleys_above_conduction_edge_eV": {"L": [0.0, 0.0, -0.0, -0.0], "Γ": [0.08], "Δ": [0.24, 0.24, 0.24], "X": [0.44, 0.44, 0.44]}, "r2SCAN_splitting_of_top_two_valence_bands_eV": 0.002, "structure_before_relaxing": {"cell_A": [[3.996, 0.0, 0.0], [0.0, 5.651, 0.0], [0.0, 0.0, 3.995]], "symbols": ["Ge", "Ge", "Ge", "Ge"], "positions_A": [[0.0, 0.0, 0.999], [0.0, 1.413, 2.996], [1.998, 2.826, 2.996], [1.998, 4.238, 0.999]]}, "structure_after_relaxing": {"cell_A": [[3.996, 0.0, 0.0], [0.0, 5.651, 0.0], [0.0, 0.0, 3.997]], "symbols": ["Ge", "Ge", "Ge", "Ge"], "positions_A": [[0.0, 0.0, 0.999], [-0.0, 1.413, 2.998], [1.998, 2.826, 2.998], [1.998, 4.238, 0.999]]}}, "second_layer": {"material": "GaAs0.25P0.625Sb0.125", "cell": "one special quasirandom structure of 32 atoms", "unstrained_a_by_Vegards_law_A": 5.573, "mean_strain_in_plane_percent": 1.4, "strain_along_growth_axis_percent": -0.67, "mean_tensile_stress_in_plane_GPa": 2.4, "mean_bond_lengths_A": {"Ga–As": 2.459, "Ga–P": 2.392, "Ga–Sb": 2.577}, "band_gap_eV": {"HSE06": 1.62, "HSE06 with spin–orbit coupling": 1.554}, "HSE06_valleys_above_conduction_edge_eV": {"Γ": [0.0], "L": [0.01, 0.02, 0.2, 0.21], "Δ": [0.2, 0.18, 0.19], "X": [0.26, 0.22, 0.2]}, "splitting_of_top_two_valence_bands_from_its_parents_under_this_strain_eV": 0.113, "small_cells_own_highest_level_above_the_valence_edge_eV": 0.012, "structure_before_relaxing": {"cell_A": [[7.992, 0.0, 0.0], [0.0, 11.302, 0.0], [0.0, 0.0, 7.816]], "symbols": ["Ga", "As", "Ga", "As", "Ga", "As", "Ga", "P", "Ga", "As", "Ga", "P", "Ga", "P", "Ga", "P", "Ga", "Sb", "Ga", "Sb", "Ga", "P", "Ga", "P", "Ga", "P", "Ga", "P", "Ga", "P", "Ga", "P"], "positions_A": [[0.0, 0.0, 0.977], [0.0, 1.413, 2.931], [1.998, 2.826, 2.931], [1.998, 4.238, 0.977], [0.0, 0.0, 4.885], [0.0, 1.413, 6.839], [1.998, 2.826, 6.839], [1.998, 4.238, 4.885], [0.0, 5.651, 0.977], [0.0, 7.064, 2.931], [1.998, 8.476, 2.931], [1.998, 9.889, 0.977], [0.0, 5.651, 4.885], [0.0, 7.064, 6.839], [1.998, 8.476, 6.839], [1.998, 9.889, 4.885], [3.996, 0.0, 0.977], [3.996, 1.413, 2.931], [5.994, 2.826, 2.931], [5.994, 4.238, 0.977], [3.996, 0.0, 4.885], [3.996, 1.413, 6.839], [5.994, 2.826, 6.839], [5.994, 4.238, 4.885], [3.996, 5.651, 0.977], [3.996, 7.064, 2.931], [5.994, 8.476, 2.931], [5.994, 9.889, 0.977], [3.996, 5.651, 4.885], [3.996, 7.064, 6.839], [5.994, 8.476, 6.839], [5.994, 9.889, 4.885]]}, "structure_after_relaxing": {"cell_A": [[7.992, 0.0, 0.0], [0.0, 11.302, 0.0], [0.0, 0.0, 7.828]], "symbols": ["Ga", "As", "Ga", "As", "Ga", "As", "Ga", "P", "Ga", "As", "Ga", "P", "Ga", "P", "Ga", "P", "Ga", "Sb", "Ga", "Sb", "Ga", "P", "Ga", "P", "Ga", "P", "Ga", "P", "Ga", "P", "Ga", "P"], "positions_A": [[-0.0, -0.085, 0.971], [0.027, 1.373, 2.967], [1.919, 2.942, 2.983], [1.998, 4.3, 0.944], [0.014, -0.125, 4.9], [0.011, 1.372, 6.822], [2.046, 2.803, 6.798], [1.995, 4.295, 4.927], [0.083, 5.795, 0.906], [0.012, 7.116, 2.963], [2.045, 8.52, 2.956], [1.999, 9.846, 0.948], [0.001, 5.642, 4.961], [0.014, 7.127, 6.813], [1.988, 8.459, 6.825], [1.998, 9.846, 4.919], [3.996, -0.112, 0.844], [3.987, 1.387, 2.951], [6.095, 2.858, 3.086], [5.994, 4.288, 0.959], [3.981, -0.152, 5.005], [3.977, 1.355, 6.809], [5.936, 2.722, 6.734], [5.995, 4.287, 4.944], [3.915, 5.819, 0.982], [3.978, 7.12, 2.967], [5.941, 8.502, 2.94], [5.991, 9.847, 0.948], [3.992, 5.673, 4.9], [3.98, 7.118, 6.824], [6.003, 8.443, 6.84], [5.991, 9.845, 4.917]]}}, "superlattice_before_relaxing": {"cell_A": [[7.992, 0.0, 0.0], [0.0, 11.302, 0.0], [0.0, 0.0, 31.644]], "symbols": ["Ge", "Ge", "Ge", "Ge", "Ge", "Ge", "Ge", "Ge", "Ge", "Ge", "Ge", "Ge", "Ge", "Ge", "Ge", "Ge", "Ge", "Ge", "Ge", "Ge", "Ge", "Ge", "Ge", "Ge", "Ge", "Ge", "Ge", "Ge", "Ge", "Ge", "Ge", "Ge", "Ge", "Ge", "Ge", "Ge", "Ge", "Ge", "Ge", "Ge", "Ge", "Ge", "Ge", "Ge", "Ge", "Ge", "Ge", "Ge", "Ge", "Ge", "Ge", "Ge", "Ge", "Ge", "Ge", "Ge", "Ge", "Ge", "Ge", "Ge", "Ge", "Ge", "Ge", "Ge", "Ga", "As", "Ga", "As", "Ga", "As", "Ga", "P", "Ga", "As", "Ga", "P", "Ga", "P", "Ga", "P", "Ga", "Sb", "Ga", "Sb", "Ga", "P", "Ga", "P", "Ga", "P", "Ga", "P", "Ga", "P", "Ga", "P", "Ga", "As", "Ga", "As", "Ga", "As", "Ga", "P", "Ga", "As", "Ga", "P", "Ga", "P", "Ga", "P", "Ga", "Sb", "Ga", "Sb", "Ga", "P", "Ga", "P", "Ga", "P", "Ga", "P", "Ga", "P", "Ga", "P"], "positions_A": [[0.0, 0.0, 0.999], [0.0, 1.413, 2.998], [1.998, 2.826, 2.998], [1.998, 4.238, 0.999], [0.0, 0.0, 4.996], [0.0, 1.413, 6.994], [1.998, 2.826, 6.994], [1.998, 4.238, 4.996], [0.0, 0.0, 8.993], [0.0, 1.413, 10.991], [1.998, 2.826, 10.991], [1.998, 4.238, 8.993], [0.0, 0.0, 12.99], [0.0, 1.413, 14.988], [1.998, 2.826, 14.988], [1.998, 4.238, 12.99], [0.0, 5.651, 0.999], [0.0, 7.064, 2.998], [1.998, 8.477, 2.998], [1.998, 9.889, 0.999], [0.0, 5.651, 4.996], [0.0, 7.064, 6.994], [1.998, 8.477, 6.994], [1.998, 9.889, 4.996], [0.0, 5.651, 8.993], [0.0, 7.064, 10.991], [1.998, 8.477, 10.991], [1.998, 9.889, 8.993], [0.0, 5.651, 12.99], [0.0, 7.064, 14.988], [1.998, 8.477, 14.988], [1.998, 9.889, 12.99], [3.996, 0.0, 0.999], [3.996, 1.413, 2.998], [5.994, 2.826, 2.998], [5.994, 4.238, 0.999], [3.996, 0.0, 4.996], [3.996, 1.413, 6.994], [5.994, 2.826, 6.994], [5.994, 4.238, 4.996], [3.996, 0.0, 8.993], [3.996, 1.413, 10.991], [5.994, 2.826, 10.991], [5.994, 4.238, 8.993], [3.996, 0.0, 12.99], [3.996, 1.413, 14.988], [5.994, 2.826, 14.988], [5.994, 4.238, 12.99], [3.996, 5.651, 0.999], [3.996, 7.064, 2.998], [5.994, 8.477, 2.998], [5.994, 9.889, 0.999], [3.996, 5.651, 4.996], [3.996, 7.064, 6.994], [5.994, 8.477, 6.994], [5.994, 9.889, 4.996], [3.996, 5.651, 8.993], [3.996, 7.064, 10.991], [5.994, 8.477, 10.991], [5.994, 9.889, 8.993], [3.996, 5.651, 12.99], [3.996, 7.064, 14.988], [5.994, 8.477, 14.988], [5.994, 9.889, 12.99], [7.991, 11.217, 16.959], [0.027, 1.373, 18.954], [1.919, 2.942, 18.971], [1.998, 4.3, 16.931], [0.014, 11.177, 20.888], [0.011, 1.372, 22.809], [2.046, 2.803, 22.786], [1.995, 4.295, 20.914], [0.083, 5.795, 16.893], [0.012, 7.116, 18.951], [2.045, 8.52, 18.943], [1.999, 9.846, 16.936], [0.001, 5.642, 20.949], [0.014, 7.127, 22.8], [1.988, 8.459, 22.813], [1.998, 9.846, 20.906], [3.996, 11.19, 16.831], [3.987, 1.387, 18.938], [6.095, 2.858, 19.074], [5.994, 4.288, 16.946], [3.981, 11.15, 20.992], [3.977, 1.355, 22.797], [5.936, 2.722, 22.721], [5.995, 4.287, 20.931], [3.915, 5.819, 16.969], [3.978, 7.12, 18.954], [5.941, 8.502, 18.927], [5.991, 9.847, 16.935], [3.992, 5.673, 20.887], [3.98, 7.118, 22.812], [6.003, 8.443, 22.828], [5.991, 9.845, 20.905], [7.991, 11.217, 24.787], [0.027, 1.373, 26.782], [1.919, 2.942, 26.799], [1.998, 4.3, 24.76], [0.014, 11.177, 28.716], [0.011, 1.372, 30.637], [2.046, 2.803, 30.614], [1.995, 4.295, 28.742], [0.083, 5.795, 24.722], [0.012, 7.116, 26.779], [2.045, 8.52, 26.771], [1.999, 9.846, 24.764], [0.001, 5.642, 28.777], [0.014, 7.127, 30.629], [1.988, 8.459, 30.641], [1.998, 9.846, 28.735], [3.996, 11.19, 24.659], [3.987, 1.387, 26.767], [6.095, 2.858, 26.902], [5.994, 4.288, 24.774], [3.981, 11.15, 28.82], [3.977, 1.355, 30.625], [5.936, 2.722, 30.549], [5.995, 4.287, 28.76], [3.915, 5.819, 24.797], [3.978, 7.12, 26.783], [5.941, 8.502, 26.756], [5.991, 9.847, 24.763], [3.992, 5.673, 28.716], [3.98, 7.118, 30.64], [6.003, 8.443, 30.656], [5.991, 9.845, 28.733]]}, "superlattice_after_relaxing": {"cell_A": [[7.992, 0.0, 0.0], [0.0, 11.302, 0.0], [0.0, 0.0, 31.644]], "symbols": ["Ge", "Ge", "Ge", "Ge", "Ge", "Ge", "Ge", "Ge", "Ge", "Ge", "Ge", "Ge", "Ge", "Ge", "Ge", "Ge", "Ge", "Ge", "Ge", "Ge", "Ge", "Ge", "Ge", "Ge", "Ge", "Ge", "Ge", "Ge", "Ge", "Ge", "Ge", "Ge", "Ge", "Ge", "Ge", "Ge", "Ge", "Ge", "Ge", "Ge", "Ge", "Ge", "Ge", "Ge", "Ge", "Ge", "Ge", "Ge", "Ge", "Ge", "Ge", "Ge", "Ge", "Ge", "Ge", "Ge", "Ge", "Ge", "Ge", "Ge", "Ge", "Ge", "Ge", "Ge", "Ga", "As", "Ga", "As", "Ga", "As", "Ga", "P", "Ga", "As", "Ga", "P", "Ga", "P", "Ga", "P", "Ga", "Sb", "Ga", "Sb", "Ga", "P", "Ga", "P", "Ga", "P", "Ga", "P", "Ga", "P", "Ga", "P", "Ga", "As", "Ga", "As", "Ga", "As", "Ga", "P", "Ga", "As", "Ga", "P", "Ga", "P", "Ga", "P", "Ga", "Sb", "Ga", "Sb", "Ga", "P", "Ga", "P", "Ga", "P", "Ga", "P", "Ga", "P", "Ga", "P"], "positions_A": [[0.0, 0.012, 1.011], [-0.001, 1.499, 2.964], [1.997, 2.921, 2.97], [2.009, 4.265, 0.926], [-0.001, 0.087, 4.965], [-0.002, 1.493, 6.967], [1.996, 2.909, 6.979], [1.994, 4.32, 4.977], [-0.002, 0.083, 8.968], [-0.005, 1.51, 10.954], [1.997, 2.92, 10.983], [1.995, 4.328, 8.978], [0.006, 0.092, 12.94], [0.014, 1.39, 15.0], [1.999, 2.841, 14.975], [1.998, 4.32, 13.006], [-0.002, 5.678, 0.974], [-0.001, 7.151, 2.948], [1.998, 8.57, 2.977], [2.006, 9.903, 0.931], [-0.002, 5.737, 4.954], [-0.001, 7.152, 6.956], [1.995, 8.565, 6.979], [1.994, 9.972, 4.98], [-0.003, 5.739, 8.952], [-0.006, 7.129, 10.964], [1.994, 8.538, 10.987], [1.995, 9.966, 8.988], [-0.002, 5.736, 12.978], [0.023, 7.158, 14.967], [1.995, 8.579, 14.952], [1.999, 9.994, 12.954], [3.994, 0.05, 0.993], [3.994, 1.504, 2.966], [5.992, 2.921, 2.982], [5.981, 4.265, 0.948], [3.993, 0.081, 4.956], [3.992, 1.492, 6.953], [5.991, 2.906, 6.971], [5.994, 4.32, 4.98], [3.992, 0.082, 8.95], [3.997, 1.512, 10.926], [5.991, 2.928, 10.949], [5.992, 4.33, 8.954], [3.987, 0.095, 12.899], [3.977, 1.38, 14.953], [5.989, 2.758, 14.858], [5.99, 4.313, 12.966], [3.996, 5.704, 0.965], [3.994, 7.155, 2.953], [5.99, 8.571, 2.973], [5.984, 9.905, 0.925], [3.994, 5.733, 4.955], [3.993, 7.151, 6.96], [5.992, 8.564, 6.983], [5.993, 9.972, 4.98], [3.994, 5.74, 8.964], [3.997, 7.131, 10.983], [5.992, 8.552, 11.003], [5.991, 9.968, 8.994], [3.995, 5.744, 13.009], [3.973, 7.15, 15.025], [5.998, 8.538, 14.991], [5.99, 9.99, 12.996], [7.991, 11.2, 16.944], [0.026, 1.289, 18.988], [1.918, 2.84, 19.012], [1.985, 4.248, 17.005], [0.014, 11.098, 20.919], [0.013, 1.298, 22.835], [2.049, 2.726, 22.807], [1.998, 4.215, 20.939], [0.093, 5.766, 16.929], [0.013, 7.033, 19.01], [2.044, 8.431, 18.972], [1.992, 9.812, 16.983], [0.002, 5.559, 20.995], [0.016, 7.046, 22.84], [1.991, 8.382, 22.833], [2.001, 9.772, 20.927], [3.998, 11.124, 16.829], [3.989, 1.299, 18.961], [6.097, 2.766, 19.086], [6.004, 4.254, 16.98], [3.984, 11.076, 21.027], [3.98, 1.281, 22.834], [5.937, 2.647, 22.743], [5.995, 4.205, 20.945], [3.903, 5.766, 17.02], [3.98, 7.036, 19.014], [5.946, 8.412, 18.96], [6.0, 9.808, 16.991], [3.993, 5.593, 20.934], [3.983, 7.039, 22.846], [6.005, 8.363, 22.845], [5.991, 9.768, 20.927], [7.992, 11.14, 24.808], [0.032, 1.284, 26.813], [1.921, 2.854, 26.801], [2.001, 4.221, 24.774], [0.011, 11.09, 28.754], [-0.002, 1.376, 30.623], [2.053, 2.781, 30.627], [1.995, 4.217, 28.722], [0.084, 5.715, 24.761], [0.016, 7.053, 26.808], [2.049, 8.457, 26.78], [2.001, 9.775, 24.776], [0.002, 5.556, 28.787], [-0.001, 7.006, 30.668], [1.994, 8.356, 30.668], [2.001, 9.751, 28.761], [3.998, 11.115, 24.698], [3.985, 1.294, 26.828], [6.097, 2.762, 26.938], [5.996, 4.202, 24.808], [3.99, 11.061, 28.901], [3.997, 1.35, 30.667], [5.937, 2.779, 30.665], [5.998, 4.216, 28.773], [3.918, 5.738, 24.824], [3.979, 7.053, 26.795], [5.942, 8.431, 26.751], [5.994, 9.774, 24.769], [3.994, 5.578, 28.699], [3.999, 7.004, 30.626], [5.999, 8.369, 30.652], [5.994, 9.754, 28.728]]}, "run_times": ["r²SCAN+rVV10 relaxation of a strained layer in VASP, 2 runs (4 to 32 atoms): 121 to 2,166 s each on 16 vCPUs (AMD EPYC, Intel Xeon).", "r²SCAN and HSE06 levels of a strained layer in VASP, 2 runs (4 to 32 atoms): 413 to 2,422 s each on 16 vCPUs (AMD EPYC).", "r²SCAN levels of a strained layer, without and with spin–orbit coupling, in VASP, 2 runs (4 to 32 atoms): 45 to 691 s each on 16 vCPUs (AMD EPYC, Intel Xeon).", "r²SCAN relaxation of the superlattice in VASP (128 atoms): 2,860 s on 60 vCPUs (AMD EPYC)."]}